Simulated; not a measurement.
{"title": "On amorphous Al₂O₃ with 7.2 F per nm², one Al atom takes 3 C₂H₅ in exchange for the surface's halide", "sort": "ligand exchange", "process": "A model of a step in thermal atomic layer etching. Materials and reagents are varied systematically, so this pair needn't be a known or workable etch.", "surface": "amorphous Al₂O₃ with 7.2 F per nm². The reacting atom is one of the top Al atoms, chosen for its bonds to F. It starts with 2 O and 2 F as neighbours, of which 1 F is terminal.", "notation": "Each energy is that of its equation's right side less the left, so it's negative where energy is released. What isn't in square brackets is a gas.", "series": [{"series": "On fluorides and fluorinated surfaces, a metal atom takes 3 C₂H₅ in exchange for the surface's halide", "what_changes": "the surface", "here": "amorphous Al₂O₃ with 7.2 F per nm²"}, {"series": "On surfaces of Al₂O₃ that end in a halide, a metal atom takes 3 C₂H₅ in exchange for the surface's halide", "what_changes": "the face or the site", "here": "amorphous Al₂O₃ with 7.2 F per nm²"}, {"series": "On amorphous Al₂O₃ with 7.2 F per nm², one Al atom takes 3 of an anionic ligand in exchange for the surface's halide", "what_changes": "the ligand", "here": "C₂H₅"}, {"series": "On amorphous Al₂O₃ with 7.2 F per nm², one Al atom takes one C₂H₅ after another", "what_changes": "their number", "here": 3}, {"series": "On fluorides and fluorinated surfaces, a metal atom takes as many C₂H₅ as its valence", "what_changes": "the surface", "here": "amorphous Al₂O₃ with 7.2 F per nm²"}], "method": {"slab": "The slab was cut from a glass that the learned potential PET-MAD-S 1.6 quenched from the melt, and that r²SCAN+rVV10 relaxed to zero stress. Its lower part is held, and carries three split water molecules. That potential placed the water, and annealed the slab, and r²SCAN+rVV10 then chose among several forms. The top's F atoms took the places of the hydroxyls from four split water molecules. A search with that potential then led to a lower form of its top, which DFT confirmed and relaxed. For this record DFT relaxed all but the 52 held atoms of the slab's 103 (Al₃₆H₆O₅₃F₈), in a periodic cell of 10.36 by 10.70 Å at 90° (1.11 nm²) that is 30 Å high.", "dft": "Plane-wave PAW DFT in our DFT code, with a cutoff of 570 eV (around which the plane waves fade out), the Γ point alone, Gaussian smearing of 0.02 eV and a dipole correction. Each gas is one molecule in a box, at the same cutoff. Structures were converged on r²SCAN+rVV10's own forces, to 0.03 eV/Å unless a doubt says otherwise, by our optimiser, in which a learned potential only chooses the next point. Each energy is then a single point with a search for lower electronic states, magnetic ones included. The values in HSE06-D3(BJ), rev-vdW-DF2, RPBE and ωB97M-V are such single points on r²SCAN+rVV10's structures, and not those methods' own minima or saddles. RPBE has no dispersion term, so can put a state that dispersion binds, as it does a large adsorbed molecule, far too high.", "search": "Each changed surface was searched with the potential PET-MAD-S 1.6, learned from r²SCAN without spin, with D3(BJ) added, in 432 to 576 relaxations from random starts, short hot dynamics, ligands placed anew and hops of anions. Only forms in which every ligand is whole and bonded to the reacting atom, and no other metal atom has moved by over 1.6 Å, were counted. Those counts include a deeper search, from new starts and with more moves of anions, for the surface with 2 C₂H₅ on its Al atom and 2 F fewer, the surface with 3 C₂H₅ on its Al atom and 3 F fewer and the surface without its Al atom and 3 F. More starts were then made from these states' forms and their relatives' (with other ligands, or more or fewer, on this slab or a like one), and most were first relaxed and ranked with a second learned potential. Such a start led DFT to the given form of [the surface with 2 C₂H₅ on its Al atom and 2 F fewer] and [the surface with 3 C₂H₅ on its Al atom and 3 F fewer]. This record's counts and times leave out that ranking, and the starts that weren't kept. Molecules' shapes and spins were searched with the learned potential OrbMol-v2. DFT relaxed the lowest one or few of each, and its own lowest is given. A lower form may exist."}, "known_errors": ["This sort missed our check against the temperatures at which chlorosilanes and TiCl₄ begin to etch fluoride powders, which tests only an order. Over 17 cases, the energy of an atom's whole removal from one flat face in r²SCAN+rVV10 put 28 of 38 like pairs (74%) in the measured order, where the mark was 75% and chance gives 50%. Those cases rest on seven slabs, and no other ligand or sort of surface was tested.", "A search with twice the effort and another seed led DFT to a form of one of the changed surfaces over 0.1 eV lower in 11 of 46 repeated cases (by up to 1.33 eV). Those repeats were made without any deeper search. On halides, slabs with 1.5 to 2.1 times the atoms changed 12 cases' energies by 0.076 eV on average (2.1% of their mean size), and by at most 0.22. VASP, on the same structures and where it found the same total moments, changed 26 cases' energies by 0.035 eV on average (1.3% of their mean size), and by at most 0.18. A finer k-mesh changed 24 cases' energies by 0.007 eV on average (0.2% of their mean size), and by at most 0.08.", "With two or more ligands on the atom, one search alone can miss a far lower form. ", "Molecules and crystals passed our check of the changes between like cases, against measured or tabulated enthalpies, which include the vibrations that these energies lack. r²SCAN+rVV10's mean errors, with their shares of the enthalpies' mean size, were 0.17 eV (5%) for 19 sublimations of halides, 0.10 eV (9%) for 13 gaseous dimers and adducts, 0.31 eV (33%) for 9 gas reactions that each exchange two to four F for Cl (half of it from InF₃ alone) and 0.33 eV (35%) for 4 reactions that form gaseous acetylacetonates. In the first two groups its values mostly lie above the enthalpies. On r²SCAN+rVV10's structures the four shares were 4, 8, 50 and 52% in HSE06-D3(BJ); 11, 10, 39 and 46% in rev-vdW-DF2; 43, 42, 41 and 53% in RPBE; 4, 5, 35 and 24% in ωB97M-V.", "Energies are electronic ones, extrapolated to no smearing, with no zero-point, thermal or entropy terms and no spin–orbit coupling. They hold for this slab and coverage, and the slab's size wasn't varied for this case.", "These are differences between minima. No barrier was calculated, nor any decomposition of the ligands, and each gas is the one written molecule, though some would condense or form larger ones."], "doubts": ["This is one patch of 1.1 nm² of one glass, whose sites differ from each other and from other patches'."], "values": [{"quantity": "energy to take up the last ligand from its acid", "definition": "[the surface with 2 C₂H₅ on its Al atom and 2 F fewer] + C₂H₆ → [the surface with 3 C₂H₅ on its Al atom and 3 F fewer] + HF", "eV": {"r²SCAN+rVV10": 2.97, "HSE06-D3(BJ)": 2.73, "rev-vdW-DF2": 2.77, "RPBE": 3.07, "ωB97M-V": 2.85}, "agreement": "The 4 methods with dispersion agree on the sign, and span 0.24 eV, or 8% of r²SCAN+rVV10's value. RPBE, without dispersion, has the same sign as r²SCAN+rVV10."}, {"quantity": "energy for the atom to leave with its ligands", "definition": "[the surface with 3 C₂H₅ on its Al atom and 3 F fewer] → [the surface without its Al atom and 3 F] + Al(C₂H₅)₃", "eV": {"r²SCAN+rVV10": 2.19, "HSE06-D3(BJ)": 2.27, "rev-vdW-DF2": 1.88, "RPBE": 0.37, "ωB97M-V": 2.23}, "agreement": "The 4 methods with dispersion agree on the sign, and span 0.39 eV, or 18% of r²SCAN+rVV10's value. RPBE, without dispersion, has the same sign as r²SCAN+rVV10."}, {"quantity": "energy for the atom to leave as its plain halide", "definition": "[the starting surface] → [the surface without its Al atom and 3 F] + AlF₃", "eV": {"r²SCAN+rVV10": 3.32, "HSE06-D3(BJ)": 3.21, "rev-vdW-DF2": 2.76, "RPBE": 1.75, "ωB97M-V": 3.16}, "agreement": "The 4 methods with dispersion agree on the sign, and span 0.56 eV, or 17% of r²SCAN+rVV10's value. RPBE, without dispersion, has the same sign as r²SCAN+rVV10."}, {"quantity": "energy of the whole removal from this site", "definition": "[the starting surface] + 3 C₂H₆ → [the surface without its Al atom and 3 F] + Al(C₂H₅)₃ + 3 HF", "eV": {"r²SCAN+rVV10": 9.59, "HSE06-D3(BJ)": 9.08, "rev-vdW-DF2": 8.75, "RPBE": 7.75, "ωB97M-V": 9.23}, "agreement": "The 4 methods with dispersion agree on the sign, and span 0.84 eV, or 9% of r²SCAN+rVV10's value. RPBE, without dispersion, has the same sign as r²SCAN+rVV10."}, {"quantity": "dimerisation energy of the product", "definition": "2 Al(C₂H₅)₃ → (Al(C₂H₅)₃)₂", "eV": {"r²SCAN+rVV10": -1.1, "HSE06-D3(BJ)": -1.04, "rev-vdW-DF2": -0.87, "RPBE": -0.08, "ωB97M-V": -1.0}, "agreement": "The 4 methods with dispersion agree on the sign, and span 0.23 eV, or 21% of r²SCAN+rVV10's value. RPBE, without dispersion, has the same sign as r²SCAN+rVV10."}, {"quantity": "energy to take up the last ligand from another reagent", "definition": "[the surface with 2 C₂H₅ on its Al atom and 2 F fewer] + Zn(C₂H₅)₂ → [the surface with 3 C₂H₅ on its Al atom and 3 F fewer] + ZnF(C₂H₅)", "eV": {"r²SCAN+rVV10": 1.65, "HSE06-D3(BJ)": 1.51, "rev-vdW-DF2": 1.5, "RPBE": 1.79, "ωB97M-V": 1.59}, "agreement": "The 4 methods with dispersion agree on the sign, and span 0.15 eV, or 9% of r²SCAN+rVV10's value. RPBE, without dispersion, has the same sign as r²SCAN+rVV10."}, {"quantity": "energy of the whole removal from this site by that reagent", "definition": "[the starting surface] + 3 Zn(C₂H₅)₂ → [the surface without its Al atom and 3 F] + Al(C₂H₅)₃ + 3 ZnF(C₂H₅)", "eV": {"r²SCAN+rVV10": 5.63, "HSE06-D3(BJ)": 5.43, "rev-vdW-DF2": 4.95, "RPBE": 3.9, "ωB97M-V": 5.45}, "agreement": "The 4 methods with dispersion agree on the sign, and span 0.68 eV, or 12% of r²SCAN+rVV10's value. RPBE, without dispersion, has the same sign as r²SCAN+rVV10."}], "notes": ["In the search for the surface with 2 C₂H₅ on its Al atom and 2 F fewer, the learned potential met a form 0.26 eV below the given one, in which a ligand was no longer bonded to the reacting atom, and which DFT didn't calculate. That form was passed over, so the state may be metastable.", "With 2 C₂H₅, the Al atom has moved 2.7 Å from its site.", "In the search for the surface with 3 C₂H₅ on its Al atom and 3 F fewer, the learned potential met a form 1.03 eV below the given one, in which a ligand was no longer bonded to the reacting atom, and which DFT didn't calculate. That form was passed over, so the state may be metastable.", "With 3 C₂H₅, the Al atom has moved 2.3 Å from its site.", "With 3 C₂H₅, a ligand is mainly bonded to a neighbouring Al atom."], "states": {"about": "All of these are r²SCAN+rVV10's, unless a key names another method. An atom's number is its place in the cell, and a bonded neighbour is any atom within about 1.3 times the sum of the covalent radii. A slab's gap and edges are those of the whole thin slab at its k-points, surface states and underside included, so they aren't the material's own. Where a molecule has no bound empty level, its LUMO is a state of its box. The dipole is the whole cell's, and is positive where its positive end is on top. Numbers differ from state to state. Positions are those of the reacting atom, its ligands and their bonded neighbours, or of the atoms around a vacancy, with the vacuum along +z.", "each": [{"state": "the starting surface", "formula": "Al₃₆H₆O₅₃F₈", "bonded_neighbours_Å": {"Al84": "F101 1.64, F100 1.75, O86 1.78, O87 1.80"}, "bonds_that_tie_it_to_the_surface_Å": {"Al84": [1.75, 1.78, 1.8]}, "bader_charges_e": {"Al84": 2.6}, "gap_eV": {"r²SCAN+rVV10": 4.63, "HSE06-D3(BJ)": 5.66}, "band_edges_from_the_vacuum_eV": {"r²SCAN+rVV10": {"highest_filled": -8.27, "lowest_empty": -3.63}, "HSE06-D3(BJ)": {"highest_filled": -9.13, "lowest_empty": -3.47}}, "dipole_e_Å": -1.2, "positions_Å": "Al84 7.92 0.13 15.73; O86 7.71 1.89 15.75; O87 6.61 -0.63 14.77; F100 9.49 0.29 14.96; F101 8.12 -0.68 17.14"}, {"state": "the surface with 2 C₂H₅ on its Al atom and 2 F fewer", "formula": "Al₃₆C₄H₁₆O₅₃F₆", "other_starts_relaxed_by_dft_lie_higher_by_eV": [0.03, 0.15, 0.18, 0.42], "bonded_neighbours_Å": {"Al84": "F101 1.85, O87 1.86, C109 1.96, C102 1.96"}, "bonds_that_tie_it_to_the_surface_Å": {"Al84": [1.85, 1.86]}, "ligands'_bonds_to_metal_atoms_Å": ["C₂H₅: C102–Al84 1.96", "C₂H₅: C109–Al84 1.96"], "rise_from_its_starting_place_Å": 0.83, "bader_charges_e": {"Al84": 2.45, "C102": -0.67, "C109": -0.7, "sum over the ligands": -1.52}, "gap_eV": {"r²SCAN+rVV10": 2.72, "HSE06-D3(BJ)": 3.52}, "dipole_e_Å": -1.14}, {"state": "the surface with 3 C₂H₅ on its Al atom and 3 F fewer", "formula": "Al₃₆C₆H₂₁O₅₃F₅", "other_starts_relaxed_by_dft_lie_higher_by_eV": [0.63, 0.98, 1.07, 1.3, 1.31, 1.31, 1.38], "bonded_neighbours_Å": {"Al84": "O87 1.84, C108 1.95, C115 1.96, C101 2.49, H103 1.99"}, "bonds_that_tie_it_to_the_surface_Å": {"Al84": [1.84]}, "ligands'_bonds_to_metal_atoms_Å": ["C₂H₅: C101–Al73 2.01, C101–Al84 2.49", "C₂H₅: C108–Al84 1.95", "C₂H₅: C115–Al84 1.96"], "rise_from_its_starting_place_Å": 0.98, "bader_charges_e": {"Al84": 2.4, "C101": -0.64, "C108": -0.69, "C115": -0.71, "sum over the ligands": -2.27}, "gap_eV": {"r²SCAN+rVV10": 3.25, "HSE06-D3(BJ)": 4.05}, "band_edges_from_the_vacuum_eV": {"r²SCAN+rVV10": {"highest_filled": -6.35, "lowest_empty": -3.1}, "HSE06-D3(BJ)": {"highest_filled": -6.96, "lowest_empty": -2.9}}, "dipole_e_Å": -0.85, "positions_Å": "Al73 2.92 -2.30 14.85; Al84 6.04 -0.86 16.71; O87 6.38 -0.86 14.90; C101 3.87 -2.09 16.61; C102 3.45 -2.93 17.81; H103 4.88 -2.43 16.30; H104 3.86 -1.02 16.86; H105 2.45 -2.65 18.14; H106 3.42 -3.99 17.56; H107 4.12 -2.82 18.67; C108 7.23 -1.96 17.79; C109 8.66 -1.39 17.74; H110 7.24 -3.02 17.49; H111 6.88 -1.96 18.83; H112 9.06 -1.37 16.72; H113 9.36 -1.98 18.35; H114 8.70 -0.36 18.11; C115 5.41 0.88 17.35; C116 4.98 0.78 18.82; H117 4.58 1.27 16.75; H118 6.21 1.62 17.26; H119 5.80 0.46 19.46; H120 4.17 0.05 18.96; H121 4.61 1.73 19.21"}, {"state": "C₂H₆", "formula": "C₂H₆", "bonded_neighbours_Å": {"H1": "C2 1.09"}, "bader_charges_e": {"H1": -0.02, "C2": 0.06}}, {"state": "HF", "formula": "HF", "bonded_neighbours_Å": {"H1": "F2 0.92"}, "bader_charges_e": {"H1": 0.72, "F2": -0.72}}, {"state": "the surface without its Al atom and 3 F", "formula": "Al₃₅H₆O₅₃F₅", "other_starts_relaxed_by_dft_lie_higher_by_eV": [0.28, 0.71], "bonded_neighbours_Å": {"O84": "Al82 1.69, Al75 1.70", "Al82": "O74 1.68, O84 1.69, O53 1.78, O85 1.92", "Al72": "O74 1.68, O78 1.76, O70 1.80, O59 1.88", "O85": "Al60 1.76, Al51 1.79, Al82 1.92", "Al63": "O77 1.72, O52 1.79, O66 1.80, O48 1.81", "Al60": "O67 1.76, O85 1.76, O47 1.77, O48 1.79", "Al62": "O80 1.75, O67 1.79, O53 1.79, O69 1.83", "Al51": "O85 1.79, O38 1.80, O64 1.82, O59 1.85"}, "gap_eV": {"r²SCAN+rVV10": 4.07, "HSE06-D3(BJ)": 5.1}, "dipole_e_Å": -1.22, "positions_Å": "Al51 5.98 -0.50 11.75; Al60 8.16 1.92 12.06; Al62 6.11 3.45 13.72; Al63 11.06 1.40 13.57; Al72 7.09 -2.19 13.90; Al82 6.81 0.66 14.44; O84 8.17 1.27 15.23; O85 7.17 0.56 12.56"}, {"state": "Al(C₂H₅)₃", "formula": "AlC₆H₁₅", "bonded_neighbours_Å": {"Al1": "C9 1.96, C2 1.96, C16 1.96"}, "bader_charges_e": {"Al1": 2.32, "C2": -0.7, "C9": -0.7, "C16": -0.7}, "homo_lumo_gap_eV": {"r²SCAN+rVV10": 5.06, "HSE06-D3(BJ)": 5.73}, "positions_Å": "Al1 8.29 8.97 9.26; C2 8.39 8.06 7.52; C3 7.40 6.91 7.30; H4 9.42 7.70 7.38; H5 8.27 8.81 6.73; H6 6.36 7.25 7.37; H7 7.52 6.13 8.06; H8 7.52 6.43 6.33; C9 7.08 8.30 10.65; C10 7.03 9.12 11.95; H11 7.35 7.26 10.87; H12 6.07 8.22 10.22; H13 6.70 10.14 11.77; H14 8.01 9.19 12.41; H15 6.35 8.68 12.69; C16 9.44 10.52 9.62; C17 10.29 11.02 8.45; H18 10.08 10.27 10.47; H19 8.81 11.34 10.00; H20 10.95 10.24 8.07; H21 10.92 11.87 8.72; H22 9.67 11.34 7.61"}, {"state": "AlF₃", "formula": "AlF₃", "bonded_neighbours_Å": {"Al1": "F4 1.63, F3 1.63, F2 1.63"}, "bader_charges_e": {"Al1": 2.6, "F4": -0.87}}, {"state": "(Al(C₂H₅)₃)₂", "formula": "Al₂C₁₂H₃₀", "other_starts_relaxed_by_dft_lie_higher_by_eV": [0.01], "bonded_neighbours_Å": {"Al1": "C9 1.97, C16 1.97, C2 2.12, C38 2.18", "Al23": "C31 1.97, C24 1.97, C38 2.12, C2 2.18"}, "bader_charges_e": {"Al1": 2.37, "Al23": 2.37, "C38": -0.84}}, {"state": "Zn(C₂H₅)₂", "formula": "ZnC₄H₁₀", "bonded_neighbours_Å": {"Zn1": "C2 1.93, C9 1.93"}, "bader_charges_e": {"Zn1": 0.78, "C9": -0.31}}, {"state": "ZnF(C₂H₅)", "formula": "ZnC₂H₅F", "bonded_neighbours_Å": {"Zn1": "F2 1.74, C3 1.90"}, "bader_charges_e": {"Zn1": 0.99, "F2": -0.72, "C3": -0.27}}]}, "run_times": ["r²SCAN+rVV10 relaxation in our DFT code, with the learned potential PET-MAD choosing the steps, 20 runs (99 to 121 atoms): 34 to 186 s each on 16 vCPUs (AMD EPYC, AMD EPYC 9755, Intel Xeon, Intel Xeon 6975P-C).", "r²SCAN+rVV10 single point in our DFT code, with a search for lower electronic states, 20 runs (99 to 121 atoms): 38 to 194 s each on 16 vCPUs (AMD EPYC, AMD EPYC 9755, Intel Xeon).", "search for low forms with the learned potential PET-MAD and D3(BJ), 9 runs (99 to 121 atoms): 1,219 to 3,803 s each on 16 vCPUs (AMD EPYC, Intel Xeon).", "search for low forms with the learned potential PET-MAD and D3(BJ) (103 atoms): 2,153 s on 32 vCPUs (Intel Xeon).", "rev-vdW-DF2 single point in our DFT code, with a search for lower electronic states, 5 runs (99 to 121 atoms): 43 to 75 s each on 16 vCPUs (AMD EPYC, AMD EPYC 9755, Intel Xeon).", "RPBE single point in our DFT code, with a search for lower electronic states, 5 runs (99 to 121 atoms): 21 to 45 s each on 16 vCPUs (AMD EPYC, AMD EPYC 9755).", "HSE06-D3(BJ) single point in our DFT code, with a search for lower electronic states, 2 runs (99 to 103 atoms): 13 to 14 s each on one H200.", "ωB97M-V single point in our DFT code, with a search for lower electronic states, 2 runs (99 to 103 atoms): 22 to 26 s each on one H200.", "HSE06-D3(BJ) single point in our DFT code, with a search for lower electronic states, 2 runs (115 to 121 atoms): 14 s each on one H100.", "ωB97M-V single point in our DFT code, with a search for lower electronic states, 2 runs (115 to 121 atoms): 24 to 26 s each on one H100.", "search for a molecule's low forms with the learned potential OrbMol-v2, 7 runs (2 to 43 atoms): 11 to 380 s each on 8 vCPUs (AMD EPYC, Intel Xeon).", "r²SCAN+rVV10 relaxation of a molecule in our DFT code, with the learned potential OrbMol-v2 choosing the steps, 8 runs (2 to 44 atoms): 12 to 181 s each on 16 vCPUs (AMD EPYC, Intel Xeon).", "r²SCAN+rVV10 single point of a molecule in our DFT code, with a search for lower electronic states, 6 runs (2 to 22 atoms): 29 to 109 s each on 8 vCPUs (AMD EPYC).", "rev-vdW-DF2 single point of a molecule in our DFT code, with a search for lower electronic states, 6 runs (2 to 22 atoms): 18 to 58 s each on 8 vCPUs (AMD EPYC).", "RPBE single point of a molecule in our DFT code, with a search for lower electronic states, 6 runs (2 to 22 atoms): 9 to 29 s each on 8 vCPUs (AMD EPYC).", "HSE06-D3(BJ) single point of a molecule in our DFT code, with a search for lower electronic states, 3 runs (2 to 8 atoms): 19 to 24 s each on 8 vCPUs (AMD EPYC).", "ωB97M-V single point of a molecule in our DFT code, with a search for lower electronic states, 3 runs (2 to 8 atoms): 63 to 66 s each on 8 vCPUs (AMD EPYC).", "HSE06-D3(BJ) single point of a molecule in our DFT code, with a search for lower electronic states, 3 runs (9 to 22 atoms): 10 to 13 s each on one H200.", "ωB97M-V single point of a molecule in our DFT code, with a search for lower electronic states, 3 runs (9 to 22 atoms): 15 to 29 s each on one H200.", "HSE06-D3(BJ) single point in our DFT code, with a search for lower electronic states (99 atoms): 328 s on 16 vCPUs (Intel Xeon).", "ωB97M-V single point in our DFT code, with a search for lower electronic states (99 atoms): 531 s on 16 vCPUs (Intel Xeon).", "r²SCAN+rVV10 single point of a molecule in our DFT code, with a search for lower electronic states, 2 runs (44 atoms): 118 to 167 s each on 16 vCPUs (AMD EPYC 9755, Intel Xeon).", "rev-vdW-DF2 single point of a molecule in our DFT code, with a search for lower electronic states (44 atoms): 42 s on 16 vCPUs (AMD EPYC).", "RPBE single point of a molecule in our DFT code, with a search for lower electronic states (44 atoms): 27 s on 16 vCPUs (Intel Xeon).", "HSE06-D3(BJ) single point of a molecule in our DFT code, with a search for lower electronic states (44 atoms): 202 s on 16 vCPUs (AMD EPYC 9755).", "ωB97M-V single point of a molecule in our DFT code, with a search for lower electronic states (44 atoms): 471 s on 16 vCPUs (AMD EPYC 9755)."]}